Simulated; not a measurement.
{"formula": "Sr2FeN2", "space_group": "C2/m", "property": "effective masses", "method": {"name": "r²SCAN without spin–orbit coupling or phonons, as the bare bands' conductivity masses, averaged over each edge's carriers at 300 K", "program": "The DFT code and BoltzTraP2 26.3.1", "known_error": "We have no test on magnets, whose masses depend strongly on the functional."}, "notes": ["A carrier's mass is the harmonic mean over directions.", "The distance to the next band is the least at one k-point, among the states within 0.1 eV of the edge.", "The moments are held in their order, which a real crystal may have lost at 300 K. Another order, even of nearly the same energy, can halve or double a heavy mass.", "The remaining notes are on the crystal's structure and ground state.", "r²SCAN can choose the wrong magnetic order, or give one to a crystal that really has none.", "r²SCAN puts the magnetic metals Cr, Fe and Co too low in energy beside many of their compounds, so this crystal's energy above the hull may be too high."], "caution": "Some of these results are doubtful; see the notes after them.", "structure": {"cell": {"a": 11.422, "b": 5.312, "c": 7.218, "beta": 123.26}, "sites": [["Sr", "4i", 0.0478, 0, 0.279], ["Sr", "4i", 0.3189, 0, 0.9066], ["Fe", "4i", 0.3738, 0, 0.3742], ["N", "4i", 0.1924, 0, 0.1182], ["N", "4i", 0.4808, 0, 0.6853]], "relaxed_in": "r²SCAN", "starting_structure": "a calculated one from the Alexandria database"}, "values": {"electron_mass_mₑ": 1.3, "electron_masses_by_direction_mₑ": {"along b": 0.76, "at 16° from [101]": 1.4, "at 13° from [10−1]": 4.0}, "electron_density_of_states_mass_mₑ": 2.4, "effective_density_of_conduction_states_at_300_K_per_cm3": 9.3e+19, "distance_to_the_next_conduction_band_of_its_spin_eV": 0.04, "hole_mass_mₑ": 2.4, "hole_masses_by_direction_mₑ": {"along a": 1.0, "along b": 3.6, "normal to the ab plane": 32}, "hole_density_of_states_mass_mₑ": 3.1, "effective_density_of_valence_states_at_300_K_per_cm3": 1.4e+20, "distance_to_the_next_valence_band_of_its_spin_eV": 0.31}, "ground_state": {"method": "r²SCAN", "program": "dft", "energy_above_hull_meV_per_atom": 14, "magnetic_order": "antiferromagnetic"}, "notes_on_the_results": {"notes": ["The gap of these bands, 0.73 eV, is well under HSE06's, 1.44, but HSE06 can overstate the gaps of such compounds, so either may be the nearer.", "The magnetic cell is twice as large as the crystal's primitive cell. That folds the bands, so the next band can be the same one, brought from another wavevector.", "The remaining notes are on the crystal's structure and ground state.", "Without a U, the gap in r²SCAN of a compound with moments on an open d shell can be several times too narrow."]}, "run_times": {"this_property": ["r²SCAN single point with band energies, 6 runs (20 atoms, 120 k-points, spin-polarised): from 17 s (bands at 1 k-point) to 69 s (bands at 287 k-points) on 16 vCPUs (AMD EPYC), summing to 4.6 min.", "BoltzTraP2, band interpolation and Boltzmann transport (20 atoms, 12 bands, 562 irreducible k-points): 10 s on 4 vCPUs (AMD EPYC).", "Together these used 74 vCPU-minutes."]}}